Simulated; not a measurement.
{"formula": "TbCuIn", "space_group": "P-62m", "property": "orbital make-up of the electronic states", "method": {"name": "r²SCAN, with Löwdin's projections of the states", "program": "our DFT code", "known_error": "In our tests on 61 crystals, our DFT code and VASP agreed within 0.05 eV on a centre and 1 point on a share nine times in ten, but another choice of orbitals often changes a share by 10 to 60% of itself, and typically moves a centre by 0.1 eV, or by 0.3 for an early metal's d and 0.7 for a metal's p."}, "notes": ["Our DFT code projects the states on free atoms' orbitals, made orthogonal by Löwdin's method, and our own script averages over energy, so counts and shares are approximate.", "A shell's centre is the mean energy of the middle 80% of its filled states, over all its element's atoms, and its marks are the means around their 10% and 90% points. Its count includes its share of the bonds, so a formally empty shell has one too.", "Energies are from the Fermi level, and states are counted down to −12 eV, or −17 for Tb 5d, In 5s and In 5p. A shell may have gaps between its marks, so its centre is a mean and needn't be a level. Weight in a distant band can pull a mark far out, and the centre too.", "Densities of states are of both spins, and are converged to about 5%, except beside narrow peaks and in dips. Those at the Fermi level are averaged over about 0.1 eV, so beside a steep edge they take in its tail.", "The rest of the states lies in shells that aren't named, such as most elements' outer s, or in no orbital, as between the atoms. Most metals' empty p shells aren't projected on, so their neighbours' counts and shares take in part of that weight.", "The d shell of Tb is wide enough to take in part of the neighbours' states, so its weight in the filled states and at the Fermi level can be too high.", "These states are calculated without spin–orbit coupling, which would split In 5p.", "The remaining notes are on the crystal's structure and ground state.", "Tb is calculated as trivalent, with its 4f electrons held in the core, so their moment and levels are left out. Its PAW file is pslibrary's, regenerated with an added f projector that was set by agreement with VASP."], "values": {"filled_shells": {"Tb 5d": {"electrons_per_atom": 2.2, "centre_eV": -2.13, "lower_mark_eV": -5.4, "upper_mark_eV": -0.3}, "Cu 3d": {"electrons_per_atom": 9.7, "centre_eV": -3.31, "lower_mark_eV": -3.7, "upper_mark_eV": -2.8}, "In 5s": {"electrons_per_atom": 1.2, "centre_eV": -5.89, "lower_mark_eV": -8.1, "upper_mark_eV": -2.2}, "In 5p": {"electrons_per_atom": 2.5, "centre_eV": -2.44, "lower_mark_eV": -5.7, "upper_mark_eV": -0.5}}, "states_at_the_fermi_level_per_eV_per_atom": 0.37, "mean_states_per_eV_per_atom_in_ranges_from_the_fermi_level": {"−1.5 to 0 eV": 0.55, "−0.3 to 0 eV": 0.46, "0 to 0.3 eV": 0.37, "0 to 1.5 eV": 0.5}, "shares_at_the_fermi_level_percent": {"Tb 5d": 53, "In 5p": 25, "Cu 3d": 6, "In 5s": 2, "the rest": 15}, "states_at_the_fermi_level_per_eV_per_atom_of_its_element": {"Tb 5d": 0.59, "Cu 3d": 0.063, "In 5s": 0.019, "In 5p": 0.27}}, "structure": {"cell": {"a": 7.491, "c": 3.876}, "sites": [["Tb", "3f", 0.4105, 0, 0], ["Cu", "1a", 0, 0, 0], ["Cu", "2d", "1/3", "2/3", 0.5], ["In", "3g", 0.7456, 0, 0.5]], "relaxed_in": "r²SCAN", "starting_structure": "a calculated one from the Materials Project"}, "ground_state": {"method": "r²SCAN", "program": "our DFT code", "energy_above_hull_meV_per_atom": 0, "magnetic_order_without_4f_moments": "none"}, "notes_on_the_results": {"notes": ["Within 1.5 eV of the Fermi level the density of states, per eV and atom and averaged over about 0.1 eV, is highest (0.68) at −0.40 eV. Within 1.5 eV of the Fermi level it is lowest (0.36) at +0.10 eV."]}, "run_times": {"this_property": ["Our DFT code, r²SCAN single point with density of states (9 atoms, 324 k-points, 1,700-point k-mesh for the density of states): 25 s on 16 vCPUs (AMD EPYC)."]}}